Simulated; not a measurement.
{"formula": "K2SrCdSb2", "space_group": "Pmc2_1", "property": "Raman spectrum", "method": {"name": "harmonic modes at Γ, from force constants by displacements in r²SCAN+rVV10, and Born charges and Raman tensors by perturbation theory in r²SCAN, with Placzek's formula for a powder's areas at 532 nm and 300 K, off resonance", "program": "The DFT code, with our own scripts for the modes, their symmetries and their areas", "known_error": "In our tests on 40 insulators, half of 110 measured Raman lines were met within 1.4%, and nine in ten within 7%; the line of largest area was the one that is measured strongest in 8 of 10 crystals (whose spectra we took from memory), and no efficiency was set against a measured one."}, "notes": ["Strongest means of largest area. Widths aren't calculated, and a narrow line may stand taller.", "Only a few kinds of bond are examined in naming a mode's motion, so it may also stretch others.", "Stability away from Γ wasn't calculated.", "The values leave out spin–orbit coupling.", "The remaining notes are on the crystal's structure and ground state.", "Without spin–orbit coupling, a narrow gap in r²SCAN+rVV10 of a compound of Sb, Te, Hg or Tl can be too wide as well as too narrow.", "With spin–orbit coupling a gap in r²SCAN+rVV10 is usually too narrow, so it needn't be nearer the real one than the gap without."], "caution": "Some of these results are doubtful; see the notes after them.", "structure": {"cell": {"a": 4.942, "b": 9.827, "c": 8.185}, "sites": [["K", "2a", 0, 0.1616, 0], ["K", "2b", 0.5, 0.0761, 0.3141], ["Sr", "2a", 0, 0.4544, 0.343], ["Cd", "2b", 0.5, 0.3241, 0.6884], ["Sb", "2a", 0, 0.1844, 0.5904], ["Sb", "2b", 0.5, 0.3898, 0.0576]], "relaxed_in": "r²SCAN+rVV10", "starting_structure": "a calculated one from the Materials Project"}, "values": {"lines_allowed_by_symmetry": 33, "strongest_line_cm-1": 78, "strongest_line_percent_of_area": 14, "strongest_line_efficiency_1e-9_per_cm_per_sr": 1000, "total_efficiency_1e-9_per_cm_per_sr": 7300, "lines": [{"frequency_cm-1": 51, "symmetry": "A2", "area_percent_of_strongest": 15, "kinetic_energy_and_motion": "Sb 50%, Cd 41%"}, {"frequency_cm-1": 53, "symmetry": "A1", "area_percent_of_strongest": 13, "kinetic_energy_and_motion": "Sb 50%, Cd 26%"}, {"frequency_cm-1": 54, "symmetry": "B2", "area_percent_of_strongest": 1, "kinetic_energy_and_motion": "Cd 50%, Sb 32%, K 16%"}, {"frequency_cm-1": 63, "symmetry": "A1", "area_percent_of_strongest": 20, "kinetic_energy_and_motion": "Cd 50%, K 24%"}, {"frequency_cm-1": 67, "symmetry": "B1", "area_percent_of_strongest": 6, "kinetic_energy_and_motion": "Sb 63%, Cd 19%"}, {"frequency_cm-1": 70, "symmetry": "A1", "area_percent_of_strongest": 4, "kinetic_energy_and_motion": "Sb 55%, Sr 24%, K 19%"}, {"frequency_cm-1": 77, "symmetry": "B2", "area_percent_of_strongest": 16, "kinetic_energy_and_motion": "Cd 42%, Sb 40%"}, {"frequency_cm-1": 78, "symmetry": "A2", "area_percent_of_strongest": 3, "kinetic_energy_and_motion": "Sb 68%, K 27%"}, {"frequency_cm-1": 78, "symmetry": "A1", "area_percent_of_strongest": 100, "kinetic_energy_and_motion": "K 68%"}, {"frequency_cm-1": 83, "symmetry": "A1", "area_percent_of_strongest": 96, "kinetic_energy_and_motion": "Cd 39%, Sr 37%, K 20%"}, {"frequency_cm-1": 85, "symmetry": "B2", "area_percent_of_strongest": 5, "kinetic_energy_and_motion": "K 77%, Sb 19%"}, {"frequency_cm-1": 90, "symmetry": "B1", "area_percent_of_strongest": 3, "kinetic_energy_and_motion": "K 67%, Cd 16%, Sr 16%"}, {"frequency_cm-1": 92, "symmetry": "A2", "area_percent_of_strongest": 10, "kinetic_energy_and_motion": "Sr 45%, K 37%"}, {"frequency_cm-1": 94, "symmetry": "B2", "area_percent_of_strongest": 12, "kinetic_energy_and_motion": "Sb 36%, Sr 24%, Cd 23%"}, {"frequency_cm-1": 105, "symmetry": "A2", "area_percent_of_strongest": "<1", "kinetic_energy_and_motion": "Sr 45%, K 45%"}, {"frequency_cm-1": 105, "symmetry": "A1", "area_percent_of_strongest": 70, "kinetic_energy_and_motion": "K 63%, Sb 27%"}, {"frequency_cm-1": 105, "symmetry": "B2", "area_percent_of_strongest": 21, "kinetic_energy_and_motion": "K 46%, Sb 29%, Sr 17%"}, {"frequency_cm-1": 107, "symmetry": "A1", "area_percent_of_strongest": 81, "kinetic_energy_and_motion": "Sb 68%, K 16%; stretches Cd–Sb"}, {"frequency_cm-1": 111, "symmetry": "B2", "area_percent_of_strongest": 3, "kinetic_energy_and_motion": "Sb 59%, Cd 32%; stretches Cd–Sb"}, {"frequency_cm-1": 112, "symmetry": "A1", "area_percent_of_strongest": 54, "kinetic_energy_and_motion": "Sr 49%, Sb 45%"}, {"frequency_cm-1": 115, "symmetry": "B2", "area_percent_of_strongest": 9, "kinetic_energy_and_motion": "Sb 64%, K 22%"}, {"frequency_cm-1": 116, "symmetry": "B1", "area_percent_of_strongest": 10, "kinetic_energy_and_motion": "Sr 44%, K 37%"}, {"frequency_cm-1": 124, "symmetry": "B1", "area_percent_of_strongest": 7, "kinetic_energy_and_motion": "Sb 51%, Cd 31%, K 16%; stretches Cd–Sb"}, {"frequency_cm-1": 126, "symmetry": "A2", "area_percent_of_strongest": 7, "kinetic_energy_and_motion": "Sb 44%, Cd 38%; stretches Cd–Sb"}, {"frequency_cm-1": 130, "symmetry": "B2", "area_percent_of_strongest": 7, "kinetic_energy_and_motion": "Sr 45%, Sb 30%, K 20%"}, {"frequency_cm-1": 132, "symmetry": "A1", "area_percent_of_strongest": 24, "kinetic_energy_and_motion": "Sb 43%, Cd 29%, Sr 26%; stretches Cd–Sb"}, {"frequency_cm-1": 135, "symmetry": "A2", "area_percent_of_strongest": 13, "kinetic_energy_and_motion": "K 70%, Sb 29%"}, {"frequency_cm-1": 139, "symmetry": "B2", "area_percent_of_strongest": 8, "kinetic_energy_and_motion": "K 32%, Sb 31%, Sr 24%"}, {"frequency_cm-1": 141, "symmetry": "A1", "area_percent_of_strongest": 11, "kinetic_energy_and_motion": "K 71%, Sb 20%"}, {"frequency_cm-1": 144, "symmetry": "B2", "area_percent_of_strongest": 3, "kinetic_energy_and_motion": "K 54%, Sr 35%"}, {"frequency_cm-1": 145, "symmetry": "B1", "area_percent_of_strongest": 4, "kinetic_energy_and_motion": "K 58%, Sb 27%"}, {"frequency_cm-1": 157, "symmetry": "A1", "area_percent_of_strongest": 81, "kinetic_energy_and_motion": "K 85%, Sb 15%"}, {"frequency_cm-1": 159, "symmetry": "B2", "area_percent_of_strongest": 1, "kinetic_energy_and_motion": "K 83%"}], "optical_modes_by_where_symmetry_allows_them": {"Raman": "6A2", "Raman and infrared": "11A1 + 5B1 + 11B2"}, "mean_electronic_permittivity": 8.62}, "ground_state": {"method": "r²SCAN+rVV10", "program": "dft", "energy_above_hull_meV_per_atom": 0, "magnetic_order": "none"}, "notes_on_the_results": {"notes": ["The line at 83 cm⁻¹ is 96% as strong as the strongest, so a small error could make them change places.", "In the vibration at 78 cm⁻¹, with the largest move of an atom taken as 0.1 Å, the first-order changes of length include −0.02 to +0.03 Å for Cd–Sb (2.94 to 3.09 Å long, and changing most at 3.01), −0.01 to +0.02 Å for Sr–Sb (3.34 to 3.46 Å long) and −0.05 to +0.07 Å for K–Sb (3.36 to 4.00 Å long, and changing most at 3.73).", "For the three strongest lines, the sites with at least 15% of the kinetic energy are: K2 (67%) in the A1 line at 78 cm⁻¹; Cd (39%) and Sr (37%) in the A1 line at 83 cm⁻¹; K1 (82%) in the A1 line at 157 cm⁻¹. An element's sites are numbered in the structure's order.", "With a least direct gap of only 0.70 eV in r²SCAN+rVV10, the Raman strengths are rough, and in our test a gap of 1.2 eV gave ZnO the wrong strongest line. They grow fast as a gap narrows, so any error in the gap shows in them, and a laser of 2.33 eV that is near the real gap, or above it, gives other strengths, by resonance.", "Polar modes are given at their transverse frequencies, with only the Raman area that is scattered within about 15 cm⁻¹ of those. Their longitudinal and oblique waves scatter at other frequencies, up to 168 cm⁻¹, and are left out of the lines, the total and the shares."]}, "run_times": {"this_property": ["r²SCAN+rVV10 finite-difference Γ-point phonons with their ground state (12 atoms, 108 k-points): 6.0 min on 16 vCPUs (Intel Xeon).", "r²SCAN DFPT permittivity and Born charges with their ground state (12 atoms, 108 k-points, further k-points of its own for the field's response): 3.7 min on 16 vCPUs (Intel Xeon).", "r²SCAN DFPT Raman tensors and χ⁽²⁾ with their ground state (12 atoms, 45 k-points, 385-point k-mesh for the density and further k-points of its own for the field's response): 28 min on 16 vCPUs (Intel Xeon).", "Together these used 10 vCPU-hours."]}}